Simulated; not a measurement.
{"material": "amorphous Sb₃₇Se₆₃", "family": "infrared chalcogenide glasses", "design": {"base": "Sb", "second": "Se", "second_percent": 63, "third": null, "third_percent": 0, "fourth": null, "fourth_percent": 0}, "nominal_atomic_percent": {"Sb": 37.0, "Se": 63.0}, "method": "One cell of this glass. A learned potential (a NEP) made a melt of about 100 atoms at 1400 K. The DFT code then cooled it on r²SCAN+rVV10's own forces, from 1200 to 300 K at 14 K/ps under 0.3 GPa, at Γ, with large-core PAW datasets, a cutoff of 300 eV, a smearing of 0.15 eV, steps of 10 fs and a loose convergence of the electrons. It then relaxed the atoms and the volume at 0 K, with its usual datasets. One cell's values scatter about the glass's. The load was chosen to bring six trial glasses near their measured densities when a learned potential cooled them. So fast a quench leaves more disorder than a real glass has, and the composition may really crystallise or unmix. The DFT code calculated the cells in r²SCAN+rVV10 at Γ, without spin. A cell counts as relaxed if no force is over 0.15 eV/Å. A learned potential proposes how the ions follow a strain or a field, and directions in which it slides are pinned. That can leave one cell's modulus a fifth too high. The moduli are Voigt's averages, an upper bound. Neighbours are counted within 0.4 Å of the sum of their covalent radii but not across four-membered rings, and their means are over the atoms. The mean bond length averages each kind of bond's median. The formation energy is from the elements' crystals, in the same build and at the same cutoff but on their own k-meshes, with no correction. The electrons' responses are plain r²SCAN's. ε∞ and the Born charges are by perturbation theory, on a shifted 2×2×2 mesh. The spectrum is the DFT code's, of independent electrons on a 2×2×2 mesh, with the empty bands raised by HSE06's shift. Tauc's line is fitted where α is 100,000 to 400,000 per cm. The index is at 1550 nm, from that spectrum alone. The index leaves out the defects' absorption, below the Tauc gap or under 0.25 eV in r²SCAN. From that cut up to the foot of the range of Tauc's fit, or to 0.2 eV above the cut if that is higher, ε₂ is capped by a curve of Tauc's form, (1 − cut/E)², which is scaled to meet the spectrum there, so that ε₂ falls to zero with no step. That shape is a choice. The cut, and the share of ε₂ that the cap keeps, are the whole glass's. A nearly gapless cell's index can be a fifth from the others'. In plain r²SCAN this cell's gap is 1.33 eV at Γ, but 1.17 eV on the spectrum's mesh, so a gap at Γ overstates its band gap.", "check_against_measurements": "None of these values has been checked against measurements.", "atoms_in_the_cell": {"Sb": 36, "Se": 62}, "density_g_per_cm3": 5.128, "youngs_modulus_gpa": null, "mean_coordination": 2.49, "mean_bond_length_angstrom": 2.616, "formation_energy_ev_per_atom": -0.164, "static_dielectric_constant": 24.662, "refractive_index": 3.195, "tauc_gap_ev": 1.468, "bulk_modulus_gpa": null, "shear_modulus_gpa": null, "electronic_dielectric_constant": 10.222, "hse06_gap_between_levels_at_gamma_ev": 1.71, "failures": [], "structure_relaxed_by_dft": {"cubic_cell_side_angstrom": 14.431, "positions_angstrom": {"Sb": [[5.931, 4.376, 11.354], [11.765, 9.098, 10.007], [5.142, 9.725, 3.106], [2.253, 1.798, 10.054], [1.655, 0.234, 5.268], [4.361, 6.035, 3.799], [5.777, 1.011, 8.39], [2.628, 11.176, 8.888], [13.529, 8.192, 13.282], [9.522, 12.644, 12.02], [0.413, 8.704, 7.579], [2.221, 12.764, 0.942], [7.258, 3.037, 0.715], [3.338, 2.978, 13.67], [10.773, 5.798, 13.99], [0.548, 4.684, 7.184], [4.552, 4.959, 7.621], [5.879, 13.972, 0.786], [8.167, 8.805, 13.322], [12.222, 2.189, 0.837], [5.771, 8.289, 9.843], [13.903, 13.522, 10.805], [11.456, 4.218, 7.907], [8.282, 10.027, 6.22], [11.384, 14.359, 4.049], [8.355, 6.111, 7.684], [11.987, 7.98, 5.324], [4.854, 12.607, 5.388], [11.396, 11.114, 1.367], [4.824, 10.83, 12.825], [6.992, 3.097, 4.952], [9.089, 1.842, 10.358], [13.557, 3.078, 11.964], [1.398, 7.708, 1.722], [12.596, 3.047, 4.596], [10.933, 13.776, 8.091]], "Se": [[6.295, 5.851, 1.945], [14.069, 9.561, 11.075], [0.672, 12.492, 4.239], [3.81, 13.841, 13.587], [5.636, 8.336, 13.025], [9.202, 8.489, 8.18], [10.654, 13.598, 1.673], [6.438, 10.882, 10.348], [10.154, 9.719, 4.479], [6.699, 0.719, 5.957], [1.303, 4.082, 10.875], [6.698, 7.975, 5.554], [11.344, 11.143, 13.221], [13.842, 1.313, 3.128], [7.605, 0.826, 13.755], [10.032, 1.919, 7.852], [13.478, 6.552, 8.307], [3.369, 10.484, 4.813], [5.067, 12.141, 8.905], [6.883, 3.306, 8.714], [3.578, 10.483, 0.992], [3.29, 8.934, 10.219], [1.995, 12.707, 10.919], [9.924, 5.294, 9.678], [12.856, 12.382, 4.939], [9.802, 12.988, 5.966], [8.45, 6.266, 12.905], [3.236, 2.658, 7.716], [6.925, 11.685, 14.052], [14.182, 3.709, 14.41], [0.574, 11.652, 13.665], [4.726, 2.03, 11.554], [10.162, 11.259, 9.9], [2.871, 13.715, 7.361], [2.564, 5.368, 2.081], [2.446, 6.346, 6.708], [13.946, 1.115, 9.07], [4.792, 2.247, 1.289], [4.088, 5.686, 10.08], [11.829, 7.846, 2.671], [10.071, 5.17, 5.917], [14.05, 10.701, 1.224], [1.569, 7.532, 13.557], [10.988, 0.373, 11.594], [4.619, 5.176, 13.531], [14.243, 5.013, 4.709], [10.328, 3.311, 13.572], [12.615, 10.076, 7.751], [11.158, 3.801, 2.583], [7.871, 1.735, 2.909], [6.745, 11.653, 3.607], [7.884, 14.119, 9.646], [5.09, 8.53, 7.235], [4.426, 3.543, 4.595], [3.733, 14.223, 3.671], [13.418, 14.112, 7.081], [8.323, 6.903, 2.534], [13.491, 6.483, 1.682], [12.419, 6.17, 11.968], [0.03, 8.83, 5.022], [8.129, 9.036, 1.529], [0.244, 0.748, 12.643]]}}, "notes_on_the_results": {"why_null": "Values of youngs_modulus_gpa, bulk_modulus_gpa and shear_modulus_gpa that aren't known to be sound are left out."}, "run_times": ["melt and quench on a learned NEP in LAMMPS, and an anneal on PET-MAD-S 1.6, of which only 4 hot melts are used here, 6 runs (98 to 102 atoms): 1,188 to 1,775 s each on 4 vCPUs (AMD EPYC).", "r²SCAN+rVV10 dynamics in the DFT code, for one of a quench's four stages, 16 runs (98 to 102 atoms): 153 to 202 s each on one H100.", "r²SCAN+rVV10 relaxation, 4 runs (98 to 102 atoms): 79 to 129 s each on 8 vCPUs (AMD EPYC, Intel Xeon).", "r²SCAN optical spectrum and HSE06 levels in the DFT code, 4 runs (98 to 102 atoms): 116 to 170 s each on 16 vCPUs (AMD EPYC).", "r²SCAN+rVV10 elastic constants in the DFT code, with the ions' moves proposed by the learned potential PET-MAD-S 1.6, 4 runs (98 to 102 atoms): 195 to 270 s each on 16 vCPUs (AMD EPYC, Intel Xeon).", "r²SCAN response to a field in the DFT code, 4 runs (98 to 102 atoms): 21 to 28 s each on one H100.", "r²SCAN+rVV10 force constants in the DFT code, along moves proposed by the learned potential PET-MAD-S 1.6, 4 runs (98 to 102 atoms): 179 to 250 s each on 16 vCPUs (AMD EPYC, Intel Xeon)."]}